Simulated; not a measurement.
{"formula": "HfO2", "space_group": "Pbca", "property": "relaxed structure and formation energy", "method": {"name": "r²SCAN", "program": "dft", "known_error": "On oxides and halides in our tests, it missed measured formation enthalpies by 0.07 eV per atom and volumes by 1% on average. Its competing phases and elements may have used one too. Put on one zero, their energies agreed within 0.13 meV per atom in nine of ten, but about one magnetic run in fifty ended in another state."}, "notes": ["A learned potential took the relaxation's first steps, and DFT finished it. No distortion of lower symmetry was looked for, except any that an order of spins or orbitals brings, so the crystal may be unstable against one.", "The values with spin–orbit coupling rest on a further run, with no atom moved. All the others leave it out.", "The hull is built from a list of measured and predicted phases of these elements, in the same method. Most of those were relaxed by a learned potential and then loosely by DFT, which in a few left the potential's cell as it was.", "In our tests the cohesive energies of 22 transition metals missed by 0.4 eV per atom on average, and a compound carries its elements' errors in proportion.", "A label such as O1 counts that element's sites, in the structure's order.", "The measured crystal that matches it was made under high pressure, and may be only metastable at normal pressure.", "The formation energy is relative to hcp Hf and O₂ molecules.", "A real form can lie above another if it is made at high pressure or temperature. DFT can also misrank two forms, as r²SCAN puts rutile above anatase, and hcp Co above bcc.", "The gap in r²SCAN is typically 20 to 30% too narrow, by our tests."], "caution": "Some of these results are doubtful; see the notes after them.", "structure": {"cell": {"a": 5.063, "b": 10.012, "c": 5.23}, "sites": [["Hf", "8c", 0.2453, 0.1155, 0.0351], ["O", "8c", 0.0023, 0.0229, 0.7385], ["O", "8c", 0.1275, 0.7102, 0.3742]], "relaxed_in": "r²SCAN", "before_relaxation": {"source": "a measured one from the Crystallography Open Database", "space_group": "Pbca", "cell": {"a": 5.06, "b": 10.017, "c": 5.228}, "sites": [["Hf", "8c", 0.2466, 0.1159, 0.0344], ["O", "8c", 0.01, 0.023, 0.75], ["O", "8c", 0.138, 0.704, 0.38]]}}, "values": {"formation_energy_eV_per_atom": -3.787, "energy_above_hull_meV_per_atom": 15, "cohesive_energy_eV_per_atom": 7.8, "band_gap_eV": 4.83, "gap_is_direct": false, "least_direct_gap_eV": 5.0, "density_g_per_cm3": 10.55, "volume_Å3_per_atom": 11.05, "magnetic_order": "none", "formation_energy_with_spin_orbit_eV_per_atom": -3.781, "band_gap_with_spin_orbit_eV": 4.82, "least_direct_gap_with_spin_orbit_eV": 4.97, "dimensions_of_bonding": 3, "is_polar": false, "nearest_neighbours_Å": {"Hf–O": 2.04}, "neighbours": {"Hf": "7 O at 2.04 to 2.21 Å", "O1": "4 Hf at 2.14 to 2.21 Å", "O2": "3 Hf (1 at 2.04, 1 at 2.11 and 1 at 2.16 Å)"}, "shortest_distances_of_other_pairs_Å": {"Hf–Hf": 3.39}, "lowest_mixture_of_other_formulas": [{"formula": "Hf7O13", "space_group": "P-1", "share_of_atoms": 0.952, "formation_energy_eV_per_atom": -3.582, "structure_is_by_analogy": true}, {"formula": "O2", "space_group": "C2/m", "share_of_atoms": 0.048, "formation_energy_eV_per_atom": -0.028, "structure_is_from": "the Materials Project"}], "energy_above_that_mixture_meV_per_atom": -374}, "measured": ["Measured at an unlisted temperature: a = 5.060 Å, b = 10.017 Å and c = 5.228 Å (Nippon Seramikkusu Kyokai Gakujutsu Ronbunshi 99, 826, 1991; COD 1544410). That crystal was made under high pressure. The relaxed volume is 0.1% larger. In the measured cell, the relaxed fractional coordinates put every atom within 0.09 Å of its measured place.", "The measured bulk modulus is 220 GPa, at room temperature, by x-ray diffraction under pressure (Ohtaka et al., Journal of the American Ceramic Society, 2001).", "Measured on HfO2 (phase not stated): band gap 6.0 eV.", "Measured on HfO2 (phase not stated): band gap 5.8 eV.", "Measured on HfO2 (phase not stated): band gap 5.8 eV (approximate).", "Measured on HfO2 (monoclinic, P21/c): cohesive energy 7.81 eV per atom (atomization enthalpy at 298 K, thermochemical cycle).", "Measured on HfO2 (phase not stated): cohesive energy 7.815 eV per atom (heats of formation).", "Measured on HfO2 (phase not stated): density 10 g/cm³.", "Measured on HfO2 (phase not stated): density 10.2 g/cm³.", "Measured on HfO2 (phase not stated): formation enthalpy -273.6 kcal/mol (298.15 K, combustion calorimetry).", "Measured on HfO2 (hafnia): formation enthalpy -1113 kJ/mol, or -3.8457 eV/atom (298.15 K).", "Measured on HfO2 (phase not stated): formation enthalpy -1120 kJ/mol (298 K).", "Measured on HfO2 (phase not stated): smallest direct gap 5.9 eV.", "Measured on HfO2 (monoclinic, P21/c): smallest direct gap 5.61 eV (powder, 300 K, diffuse reflectance).", "Measured: volume 11.04 Å³/atom (diffraction)."], "notes_on_the_results": {"notes": ["Through its 7 O, Hf shares edges with 6 Hf, and corners with 6 Hf.", "The crystal lies 15 meV per atom above another structure of this formula, a measured one (COD 1528988) in space group P2_1/c. That structure has a formation energy of −3.802 eV per atom and 11.6 Å³ per atom, and is listed with 12 atoms in its primitive cell. On its own mesh of k-points, that structure's gap is 4.6 eV in r²SCAN.", "The relaxed crystal is itself among the listed phases, one from the Materials Project, and the Materials Project or the COD lists a sample in its space group.", "No moments survive from a start with parallel spins.", "The band gap is indirect, from Γ to a point near k = (0.36, 0, 0.19). The least direct gap lies at a point near k = (0.36, 0, 0.14). Here k is in the reciprocal axes of the conventional cell."]}, "run_times": {"relaxation_and_ground_state": ["r²SCAN single point, 3 runs (24 atoms): from 9 s (24 k-points) to 52 s (144 k-points) on 4 vCPUs, summing to 80 s.", "r²SCAN relaxation (24 atoms, 48 k-points, 5 steps): 20 s on 4 vCPUs (Intel Xeon 6975P-C).", "r²SCAN single point with band energies, 2 runs (24 atoms, 48 k-points): 14 s (bands at 26 k-points) and 40 s (bands at 76 k-points) on 4 vCPUs.", "r²SCAN single point with band energies (24 atoms, 48 k-points, bands at 38 k-points): 11 s on 16 vCPUs (Intel Xeon).", "r²SCAN+SOC single point with band energies (24 atoms, 24 k-points, bands at 15 k-points): 31 s on 16 vCPUs (AMD EPYC).", "Together these used 21 vCPU-minutes."]}}